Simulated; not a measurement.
{"material": "amorphous Y₀.₆Zr₀.₄O₁.₇ on Si", "family": "amorphous insulators on silicon, germanium and other cubic channels", "design": {"channel": "Si", "host": "Y", "guest": "Zr", "share": 0.4, "nitrogen": 0}, "what": "one periodic stack of amorphous Y₀.₆Zr₀.₄O₁.₇ and Si(001), with two interfaces", "formula": "Y24Zr16O84Si88", "method": "A stack is periodic, with two abrupt interfaces on Si(001), and has no native oxide, interlayer, hydrogen or fixed charge. The insulator has just enough extra anions to take the electrons of the faces' cut bonds. The insulator was melted and quenched between the faces by the learned potential PET-MAD, with every mass set to 25 u, under restraints that keep the channel whole, its back bonds free of anions, the anions apart and the film unpolarised. Then r²SCAN relaxed it for up to about eight steps at one k-point, with the channel's inner planes held, and lined up the two sides by the potentials at their atoms. The insulator's edges are medians over 6 cells of the glass alone, which PET-MAD quenched and r²SCAN relaxed. They are from PBE0 with 1/ε∞ of exact exchange, in one snapshot of PET-MAD's zero-point and 300 K vibrations. The channel's edges are HSE06's at r²SCAN's lattice, with the valence edge raised as spin–orbit coupling raises r²SCAN's. The code is our DFT code, but for the channel's lattice and spin–orbit shift and the glass's ε∞, which are VASP's.", "check_against_measurements": {"summary": "This method failed its check, against internal photoemission from one group on 12 channels and photoemission from seven groups on silicon. Between channels, a change in the insulator's conduction edge over the channel's valence edge was 0.68 eV off (root mean square), where 0.5 was allowed and predicting no change gives 0.70. A change of insulator was 0.69 eV off for electrons, against 0.64, and 0.87 for holes, against 0.92. Without silica, both were about twice as far off as predicting no change. Against internal photoemission, the conduction edges of insulators other than silica lay 0.5 eV too low on silicon, on average, and 0.5 eV too high on germanium. Barriers for holes were 0.7 eV too high on average, and Al₂O₃'s and HfO₂'s on silicon 0.9 to 2.3 eV too high. Nine of the alloy channels weren't compared, SiGe among them. The channel's gap, which the barrier for electrons subtracts, is unchecked, as are the density, the permittivity and the bonds.", "properties": {}}, "caveats": ["The potential feels no long-range field, and it sets where the ions near the interface end up, and so the interface's dipole. Melting eight pairs again in r²SCAN moved their mean barriers by up to 0.7 eV, and the standard errors leave that out.", "A stack has a gap if r²SCAN gives it over 0.3 eV at its one k-point. The others are averaged in, and the mean is unsound if they are the majority.", "By our own rule, a cell is partly crystallised if its cations' strongest Bragg peak is over half a perfect crystal's. Glassy ones have 0.15 to 0.4 of it, and some lie between.", "The hybrid's gaps of these glasses can miss those of real films by about 2 eV either way. Silica's is 9.9 eV against a measured 8.9 (Afanas'ev and Stesmans, 2000)."], "against_photoemission": "This very pair wasn't compared. In the check's Y₂O₃ on Si, the insulator's conduction edge over the channel's valence edge is 0.13 eV below the median of 2 series of measurements (whose values span 0.4 eV), and the barrier for holes is 0.14 eV below the median of 2 series of measurements (whose values span 0.8 eV). This design may miss by another amount.", "this_stack": {"electron_barrier_ev": 1.525, "hole_barrier_ev": 3.189, "r2scan_gap_at_one_k_point_ev": 1.293}, "mean_of_all_stacks": {"electron_barrier_ev": 1.809, "hole_barrier_ev": 2.905, "percent_with_a_gap": 90.0}, "partly_crystallised": false, "strongest_bragg_peak_of_the_cations": 0.249, "mean_atom_of_the_channel_faces": {"bonds_to_insulator_anions": 2.062, "bonds_to_insulator_cations": 0.0, "bonds_along_the_face": 0.0, "share_with_under_four_bonds": 0.062}, "largest_force_left_ev_angstrom": 0.061, "quench_ps": 13.8, "structure_from_learned_potential": {"lattice_angstrom": [[10.88, 0.0, 0.0], [0.0, 10.88, 0.0], [0.0, 0.0, 29.923]], "sites_fractional": [["Si", 0.9825, 0.9819, 0.4512], ["Si", 0.2744, 0.2626, 0.459], ["Si", 0.9667, 0.4787, 0.4537], ["Si", 0.2752, 0.7557, 0.4523], ["Si", 0.47, 0.9746, 0.4585], ["Si", 0.7714, 0.2595, 0.4572], ["Si", 0.4697, 0.4774, 0.4511], ["Si", 0.7702, 0.7698, 0.454], ["Si", 0.1249, 0.3723, 0.4141], ["Si", 0.3741, 0.1211, 0.4109], ["Si", 0.1269, 0.8681, 0.41], ["Si", 0.3733, 0.6188, 0.4043], ["Si", 0.6227, 0.3664, 0.4121], ["Si", 0.8744, 0.1249, 0.408], ["Si", 0.6185, 0.8738, 0.4122], ["Si", 0.8677, 0.6219, 0.408], ["Si", 0.0028, 0.2505, 0.3647], ["Si", 0.2473, 0.9995, 0.3644], ["Si", 0.9993, 0.7467, 0.3639], ["Si", 0.2418, 0.4953, 0.3634], ["Si", 0.4996, 0.2453, 0.3646], ["Si", 0.745, 0.9985, 0.3647], ["Si", 0.5023, 0.7486, 0.3633], ["Si", 0.742, 0.4955, 0.3641], ["Si", 0.125, 0.125, 0.3181], ["Si", 0.375, 0.375, 0.3181], ["Si", 0.125, 0.625, 0.3181], ["Si", 0.375, 0.875, 0.3181], ["Si", 0.625, 0.125, 0.3181], ["Si", 0.875, 0.375, 0.3181], ["Si", 0.625, 0.625, 0.3181], ["Si", 0.875, 0.875, 0.3181], ["Si", 0.0, 0.0, 0.2727], ["Si", 0.25, 0.25, 0.2727], ["Si", 0.0, 0.5, 0.2727], ["Si", 0.25, 0.75, 0.2727], ["Si", 0.5, 0.0, 0.2727], ["Si", 0.75, 0.25, 0.2727], ["Si", 0.5, 0.5, 0.2727], ["Si", 0.75, 0.75, 0.2727], ["Si", 0.125, 0.375, 0.2272], ["Si", 0.375, 0.125, 0.2272], ["Si", 0.125, 0.875, 0.2272], ["Si", 0.375, 0.625, 0.2272], ["Si", 0.625, 0.375, 0.2272], ["Si", 0.875, 0.125, 0.2272], ["Si", 0.625, 0.875, 0.2272], ["Si", 0.875, 0.625, 0.2272], ["Si", 0.0, 0.25, 0.1818], ["Si", 0.25, 0.0, 0.1818], ["Si", 0.0, 0.75, 0.1818], ["Si", 0.25, 0.5, 0.1818], ["Si", 0.5, 0.25, 0.1818], ["Si", 0.75, 0.0, 0.1818], ["Si", 0.5, 0.75, 0.1818], ["Si", 0.75, 0.5, 0.1818], ["Si", 0.125, 0.125, 0.1363], ["Si", 0.375, 0.375, 0.1363], ["Si", 0.125, 0.625, 0.1363], ["Si", 0.375, 0.875, 0.1363], ["Si", 0.625, 0.125, 0.1363], ["Si", 0.875, 0.375, 0.1363], ["Si", 0.625, 0.625, 0.1363], ["Si", 0.875, 0.875, 0.1363], ["Si", 0.0135, 0.9949, 0.0902], ["Si", 0.2437, 0.2555, 0.0896], ["Si", 0.9997, 0.5022, 0.0903], ["Si", 0.2542, 0.7501, 0.0889], ["Si", 0.499, 0.0034, 0.0885], ["Si", 0.7417, 0.2552, 0.091], ["Si", 0.499, 0.5014, 0.0891], ["Si", 0.7442, 0.7509, 0.0912], ["Si", 0.1225, 0.3828, 0.0414], ["Si", 0.3753, 0.1386, 0.0445], ["Si", 0.1516, 0.8815, 0.0394], ["Si", 0.3746, 0.6243, 0.0412], ["Si", 0.624, 0.3825, 0.0406], ["Si", 0.8755, 0.1252, 0.0532], ["Si", 0.6213, 0.8723, 0.0427], ["Si", 0.8706, 0.6267, 0.047], ["Si", 0.967, 0.2676, 0.0062], ["Si", 0.3013, 0.0152, 0.9861], ["Si", 0.9853, 0.7732, 0.0074], ["Si", 0.257, 0.4958, 0.9914], ["Si", 0.4651, 0.2891, 0.9979], ["Si", 0.7834, 0.9785, 0.0077], ["Si", 0.5257, 0.7204, 0.9951], ["Si", 0.7593, 0.5003, 0.995], ["Y", 0.8933, 0.392, 0.5612], ["Zr", 0.4888, 0.4528, 0.8149], ["O", 0.7205, 0.4884, 0.5587], ["O", 0.2395, 0.5742, 0.7386], ["Y", 0.0634, 0.9722, 0.7277], ["Y", 0.1998, 0.8723, 0.8262], ["O", 0.3582, 0.355, 0.7587], ["O", 0.4262, 0.9942, 0.9559], ["O", 0.7067, 0.7372, 0.6874], ["O", 0.5259, 0.5691, 0.4883], ["Zr", 0.0319, 0.0481, 0.9166], ["O", 0.145, 0.4368, 0.5615], ["O", 0.1628, 0.0417, 0.8677], ["O", 0.6817, 0.4082, 0.8014], ["O", 0.0482, 0.586, 0.7982], ["O", 0.9455, 0.903, 0.8927], ["O", 0.2793, 0.382, 0.6362], ["O", 0.3552, 0.0187, 0.8125], ["O", 0.8678, 0.3743, 0.9896], ["Zr", 0.6595, 0.6479, 0.9103], ["O", 0.7549, 0.0017, 0.5832], ["O", 0.3901, 0.7791, 0.8323], ["O", 0.1881, 0.8099, 0.7538], ["O", 0.2625, 0.1424, 0.6005], ["Y", 0.3134, 0.319, 0.565], ["O", 0.7318, 0.5101, 0.6504], ["O", 0.7368, 0.2047, 0.5048], ["Zr", 0.8549, 0.6484, 0.6593], ["Zr", 0.5219, 0.9035, 0.8233], ["Zr", 0.3581, 0.1664, 0.7669], ["Y", 0.1701, 0.1961, 0.6671], ["O", 0.2253, 0.2471, 0.8274], ["O", 0.9551, 0.5521, 0.598], ["Y", 0.3994, 0.7261, 0.7339], ["O", 0.9846, 0.1998, 0.9574], ["Y", 0.6669, 0.4744, 0.7204], ["O", 0.0496, 0.6229, 0.6719], ["Y", 0.8582, 0.3196, 0.9131], ["O", 0.7506, 0.4932, 0.9381], ["O", 0.4394, 0.8439, 0.667], ["O", 0.4852, 0.7248, 0.9415], ["O", 0.5249, 0.0541, 0.8682], ["O", 0.8714, 0.5317, 0.7303], ["Zr", 0.106, 0.4731, 0.6316], ["Zr", 0.3466, 0.4438, 0.6972], ["O", 0.4956, 0.2328, 0.9481], ["O", 0.2332, 0.6737, 0.495], ["O", 0.3692, 0.1436, 0.6943], ["O", 0.1988, 0.6423, 0.6042], ["Y", 0.3933, 0.7019, 0.6123], ["O", 0.1719, 0.7315, 0.8743], ["O", 0.0144, 0.9791, 0.7988], ["O", 0.0133, 0.6951, 0.9639], ["O", 0.0188, 0.023, 0.5015], ["O", 0.1995, 0.068, 0.9514], ["Y", 0.7484, 0.8679, 0.7403], ["Y", 0.8836, 0.8906, 0.5464], ["O", 0.5508, 0.8424, 0.7614], ["Y", 0.3383, 0.1477, 0.8761], ["O", 0.0578, 0.7939, 0.5524], ["O", 0.5661, 0.77, 0.5798], ["O", 0.6429, 0.8193, 0.8727], ["Y", 0.6559, 0.8798, 0.6335], ["Y", 0.8701, 0.1181, 0.6317], ["O", 0.533, 0.055, 0.6255], ["O", 0.9837, 0.5426, 0.5025], ["O", 0.1355, 0.3834, 0.7008], ["Y", 0.9362, 0.3269, 0.7183], ["O", 0.7423, 0.2862, 0.714], ["Y", 0.1767, 0.0233, 0.5486], ["O", 0.7407, 0.0373, 0.9602], ["Y", 0.6154, 0.1293, 0.5561], ["Y", 0.0874, 0.8226, 0.626], ["O", 0.7441, 0.7367, 0.5066], ["Y", 0.8561, 0.5365, 0.8131], ["Zr", 0.6097, 0.4058, 0.6106], ["O", 0.7206, 0.9796, 0.8105], ["O", 0.7368, 0.0137, 0.6837], ["Zr", 0.0688, 0.6674, 0.7391], ["O", 0.3723, 0.3761, 0.4754], ["O", 0.6525, 0.6385, 0.9841], ["O", 0.2198, 0.5469, 0.942], ["O", 0.4028, 0.604, 0.675], ["O", 0.9537, 0.8078, 0.7086], ["O", 0.1761, 0.1317, 0.7518], ["O", 0.1834, 0.9709, 0.6692], ["Y", 0.6553, 0.1917, 0.8189], ["O", 0.5252, 0.3712, 0.6751], ["O", 0.8617, 0.7885, 0.6156], ["Zr", 0.6154, 0.6281, 0.541], ["O", 0.5436, 0.1278, 0.7603], ["O", 0.9842, 0.1372, 0.6925], ["O", 0.8986, 0.8916, 0.9912], ["O", 0.321, 0.5035, 0.8382], ["O", 0.5031, 0.5534, 0.7571], ["O", 0.5473, 0.5588, 0.8707], ["Zr", 0.064, 0.1548, 0.816], ["Zr", 0.36, 0.9968, 0.6412], ["O", 0.9938, 0.3104, 0.787], ["O", 0.7005, 0.2091, 0.8913], ["O", 0.4901, 0.5366, 0.5839], ["O", 0.8755, 0.3658, 0.4716], ["O", 0.0015, 0.3105, 0.6257], ["O", 0.2824, 0.8869, 0.5923], ["O", 0.5054, 0.2876, 0.574], ["O", 0.4707, 0.2694, 0.831], ["O", 0.7463, 0.2658, 0.6021], ["O", 0.9511, 0.4495, 0.8716], ["Y", 0.1812, 0.4305, 0.7933], ["O", 0.2382, 0.199, 0.5069], ["Zr", 0.1148, 0.6211, 0.5418], ["Zr", 0.8187, 0.8501, 0.8477], ["Y", 0.3477, 0.6459, 0.8897], ["O", 0.514, 0.033, 0.5045], ["O", 0.015, 0.0072, 0.5951], ["O", 0.8353, 0.7469, 0.7929], ["Zr", 0.5933, 0.0902, 0.928], ["Y", 0.5907, 0.1649, 0.6912], ["O", 0.3637, 0.8688, 0.4706], ["Y", 0.0338, 0.6166, 0.9025], ["O", 0.8752, 0.8775, 0.4647], ["O", 0.9565, 0.1665, 0.8719], ["O", 0.8267, 0.6673, 0.8768], ["O", 0.3618, 0.3893, 0.9824]]}, "structure_after_r2scan": {"lattice_angstrom": [[10.88, 0.0, 0.0], [0.0, 10.88, 0.0], [0.0, 0.0, 29.923]], "sites_fractional": [["Si", 0.9828, 0.98, 0.4516], ["Si", 0.2741, 0.2612, 0.4587], ["Si", 0.9686, 0.4796, 0.4533], ["Si", 0.2774, 0.758, 0.4522], ["Si", 0.4711, 0.9765, 0.4583], ["Si", 0.7732, 0.2599, 0.4583], ["Si", 0.4698, 0.4763, 0.4514], ["Si", 0.7701, 0.7687, 0.4538], ["Si", 0.1256, 0.3722, 0.4142], ["Si", 0.3746, 0.1214, 0.4106], ["Si", 0.1271, 0.8676, 0.4102], ["Si", 0.3745, 0.6191, 0.4046], ["Si", 0.6236, 0.3658, 0.4131], ["Si", 0.8747, 0.1243, 0.409], ["Si", 0.6185, 0.8733, 0.4125], ["Si", 0.8682, 0.6218, 0.408], ["Si", 0.0021, 0.2503, 0.3647], ["Si", 0.2476, 0.9991, 0.3643], ["Si", 0.9992, 0.7468, 0.3637], ["Si", 0.2427, 0.4957, 0.3634], ["Si", 0.5002, 0.246, 0.3645], ["Si", 0.7456, 0.9982, 0.3648], ["Si", 0.5025, 0.7487, 0.3631], ["Si", 0.7422, 0.4949, 0.3642], ["Si", 0.125, 0.125, 0.3181], ["Si", 0.375, 0.375, 0.3181], ["Si", 0.125, 0.625, 0.3181], ["Si", 0.375, 0.875, 0.3181], ["Si", 0.625, 0.125, 0.3181], ["Si", 0.875, 0.375, 0.3181], ["Si", 0.625, 0.625, 0.3181], ["Si", 0.875, 0.875, 0.3181], ["Si", 0.0, 0.0, 0.2727], ["Si", 0.25, 0.25, 0.2727], ["Si", 0.0, 0.5, 0.2727], ["Si", 0.25, 0.75, 0.2727], ["Si", 0.5, 0.0, 0.2727], ["Si", 0.75, 0.25, 0.2727], ["Si", 0.5, 0.5, 0.2727], ["Si", 0.75, 0.75, 0.2727], ["Si", 0.125, 0.375, 0.2272], ["Si", 0.375, 0.125, 0.2272], ["Si", 0.125, 0.875, 0.2272], ["Si", 0.375, 0.625, 0.2272], ["Si", 0.625, 0.375, 0.2272], ["Si", 0.875, 0.125, 0.2272], ["Si", 0.625, 0.875, 0.2272], ["Si", 0.875, 0.625, 0.2272], ["Si", 0.0, 0.25, 0.1818], ["Si", 0.25, 0.0, 0.1818], ["Si", 0.0, 0.75, 0.1818], ["Si", 0.25, 0.5, 0.1818], ["Si", 0.5, 0.25, 0.1818], ["Si", 0.75, 0.0, 0.1818], ["Si", 0.5, 0.75, 0.1818], ["Si", 0.75, 0.5, 0.1818], ["Si", 0.125, 0.125, 0.1363], ["Si", 0.375, 0.375, 0.1363], ["Si", 0.125, 0.625, 0.1363], ["Si", 0.375, 0.875, 0.1363], ["Si", 0.625, 0.125, 0.1363], ["Si", 0.875, 0.375, 0.1363], ["Si", 0.625, 0.625, 0.1363], ["Si", 0.875, 0.875, 0.1363], ["Si", 0.0132, 0.9958, 0.0902], ["Si", 0.2457, 0.2535, 0.0896], ["Si", 0.0017, 0.5001, 0.0906], ["Si", 0.2532, 0.7525, 0.0885], ["Si", 0.4999, 0.0023, 0.0891], ["Si", 0.7435, 0.2546, 0.0919], ["Si", 0.4985, 0.5035, 0.0904], ["Si", 0.7454, 0.7495, 0.0915], ["Si", 0.1251, 0.3801, 0.0414], ["Si", 0.3824, 0.1403, 0.0448], ["Si", 0.1521, 0.8869, 0.0386], ["Si", 0.3749, 0.6247, 0.0419], ["Si", 0.6311, 0.39, 0.0443], ["Si", 0.8738, 0.124, 0.053], ["Si", 0.6219, 0.8725, 0.0433], ["Si", 0.8744, 0.6266, 0.048], ["Si", 0.9665, 0.2669, 0.0071], ["Si", 0.3047, 0.0323, 0.9835], ["Si", 0.9892, 0.7723, 0.0092], ["Si", 0.2647, 0.4902, 0.9929], ["Si", 0.4799, 0.2936, 0.0022], ["Si", 0.7833, 0.9764, 0.0074], ["Si", 0.5284, 0.7194, 0.9969], ["Si", 0.7637, 0.5024, 0.996], ["Y", 0.8908, 0.3832, 0.5596], ["Zr", 0.4961, 0.4541, 0.8181], ["O", 0.7203, 0.4837, 0.56], ["O", 0.2381, 0.5652, 0.7386], ["Y", 0.0636, 0.9666, 0.7279], ["Y", 0.2036, 0.8638, 0.8261], ["O", 0.3503, 0.349, 0.7577], ["O", 0.4228, 0.0171, 0.9488], ["O", 0.7081, 0.7313, 0.6874], ["O", 0.5231, 0.5659, 0.49], ["Zr", 0.034, 0.0499, 0.9171], ["O", 0.1511, 0.4346, 0.5607], ["O", 0.1645, 0.0318, 0.8674], ["O", 0.6866, 0.4131, 0.8031], ["O", 0.0517, 0.5853, 0.7988], ["O", 0.9465, 0.9047, 0.8939], ["O", 0.281, 0.3738, 0.6359], ["O", 0.3567, 0.0127, 0.8127], ["O", 0.869, 0.3752, 0.9906], ["Zr", 0.6646, 0.6531, 0.9118], ["O", 0.7587, 0.9978, 0.5831], ["O", 0.3946, 0.7783, 0.8352], ["O", 0.1901, 0.8039, 0.7534], ["O", 0.2657, 0.1352, 0.5997], ["Y", 0.3157, 0.313, 0.5645], ["O", 0.7348, 0.5011, 0.6527], ["O", 0.7443, 0.212, 0.5081], ["Zr", 0.8563, 0.6412, 0.6595], ["Zr", 0.526, 0.9032, 0.8235], ["Zr", 0.3578, 0.1626, 0.7673], ["Y", 0.1693, 0.1904, 0.665], ["O", 0.2297, 0.2407, 0.8283], ["O", 0.953, 0.5406, 0.5986], ["Y", 0.4008, 0.7208, 0.7345], ["O", 0.981, 0.1986, 0.9582], ["Y", 0.6674, 0.4708, 0.7225], ["O", 0.0503, 0.6171, 0.671], ["Y", 0.8617, 0.3221, 0.913], ["O", 0.7585, 0.4983, 0.9392], ["O", 0.4395, 0.8396, 0.6681], ["O", 0.4898, 0.729, 0.9432], ["O", 0.5318, 0.0572, 0.866], ["O", 0.8747, 0.528, 0.7313], ["Zr", 0.1046, 0.4653, 0.6302], ["Zr", 0.3451, 0.4375, 0.6969], ["O", 0.536, 0.2439, 0.955], ["O", 0.2387, 0.6752, 0.4954], ["O", 0.3683, 0.1378, 0.6942], ["O", 0.1997, 0.637, 0.6046], ["Y", 0.3947, 0.6979, 0.6133], ["O", 0.1763, 0.7295, 0.8764], ["O", 0.0098, 0.9736, 0.7992], ["O", 0.0197, 0.6917, 0.9664], ["O", 0.0197, 0.0184, 0.5023], ["O", 0.2026, 0.0898, 0.9498], ["Y", 0.7489, 0.8634, 0.7404], ["Y", 0.8866, 0.8843, 0.5462], ["O", 0.5529, 0.835, 0.7621], ["Y", 0.3393, 0.1339, 0.8766], ["O", 0.0603, 0.7884, 0.5527], ["O", 0.5687, 0.7649, 0.5813], ["O", 0.6479, 0.8207, 0.8727], ["Y", 0.6604, 0.8756, 0.6336], ["Y", 0.8752, 0.1138, 0.6306], ["O", 0.5354, 0.0489, 0.6259], ["O", 0.9873, 0.5426, 0.5023], ["O", 0.1281, 0.3778, 0.6971], ["Y", 0.9356, 0.3215, 0.7208], ["O", 0.739, 0.2797, 0.722], ["Y", 0.1804, 0.0157, 0.5481], ["O", 0.7416, 0.0285, 0.9587], ["Y", 0.6184, 0.1263, 0.5569], ["Y", 0.089, 0.8168, 0.6261], ["O", 0.7432, 0.7338, 0.5065], ["Y", 0.8593, 0.5396, 0.8144], ["Zr", 0.6098, 0.4027, 0.6117], ["O", 0.7233, 0.9781, 0.8091], ["O", 0.7392, 0.0098, 0.6841], ["Zr", 0.0703, 0.6603, 0.7385], ["O", 0.3721, 0.3745, 0.4754], ["O", 0.6559, 0.6386, 0.9855], ["O", 0.2263, 0.5418, 0.9435], ["O", 0.4038, 0.5985, 0.6759], ["O", 0.956, 0.8019, 0.7083], ["O", 0.177, 0.1213, 0.7534], ["O", 0.1835, 0.9663, 0.6694], ["Y", 0.6592, 0.1929, 0.8155], ["O", 0.5274, 0.3665, 0.6767], ["O", 0.8624, 0.7816, 0.6154], ["Zr", 0.6169, 0.6243, 0.5416], ["O", 0.5413, 0.1205, 0.7599], ["O", 0.9843, 0.1347, 0.6929], ["O", 0.8962, 0.8853, 0.9929], ["O", 0.326, 0.5022, 0.8406], ["O", 0.5033, 0.5487, 0.759], ["O", 0.5529, 0.5593, 0.8734], ["Zr", 0.069, 0.148, 0.8161], ["Zr", 0.3614, 0.9925, 0.6418], ["O", 0.0001, 0.3052, 0.7878], ["O", 0.7106, 0.2108, 0.8874], ["O", 0.4921, 0.5334, 0.5854], ["O", 0.8777, 0.3671, 0.4714], ["O", 0.0067, 0.2964, 0.6202], ["O", 0.2844, 0.8807, 0.5931], ["O", 0.5071, 0.2831, 0.5755], ["O", 0.4753, 0.2713, 0.8298], ["O", 0.7451, 0.2605, 0.6052], ["O", 0.957, 0.4507, 0.872], ["Y", 0.1855, 0.4289, 0.7968], ["O", 0.2393, 0.195, 0.5063], ["Zr", 0.1209, 0.6172, 0.5409], ["Zr", 0.8241, 0.8525, 0.8472], ["Y", 0.3517, 0.6448, 0.8922], ["O", 0.5169, 0.0341, 0.5045], ["O", 0.0187, 0.0003, 0.5955], ["O", 0.8355, 0.7443, 0.7931], ["Zr", 0.6039, 0.0986, 0.9257], ["Y", 0.5921, 0.1607, 0.6914], ["O", 0.3629, 0.8727, 0.4714], ["Y", 0.0359, 0.6177, 0.9043], ["O", 0.8745, 0.8767, 0.4654], ["O", 0.9648, 0.168, 0.8725], ["O", 0.8331, 0.6711, 0.8777], ["O", 0.3717, 0.3855, 0.9837]]}, "definitions": "The barrier for holes is the channel's valence edge less the insulator's, and that for electrons is the insulator's conduction edge less the channel's. By our own rule, the glass's valence edge passes over one filled level for every 20 anions, which in oxides usually puts it 0.2 to 0.7 eV under the highest, and with nitrogen can put it further. Its conduction edge passes over up to as many empty levels that are spread over fewer than ten atoms.", "run_times": ["r²SCAN and HSE06 on the channel's crystal in our DFT code (8 atoms): 26 s on 16 vCPUs (Intel Xeon).", "melt, quench and vibrations of the glass with PET-MAD, 6 runs (100 atoms): 1,414 to 1,990 s each on 4 vCPUs (AMD EPYC).", "r²SCAN relaxation of the glass in our DFT code, 6 runs (100 atoms): 198 to 527 s each on 16 vCPUs (AMD EPYC, Intel Xeon).", "levels of the glass in our DFT code, once with HSE06 and twice with dielectric-dependent PBE0, 6 runs (100 atoms): 188 to 588 s each on 16 vCPUs (AMD EPYC, Intel Xeon).", "melt and quench of the insulator on the channel with PET-MAD, 10 runs (212 atoms): 784 to 1,228 s each on 16 vCPUs (AMD EPYC, Intel Xeon).", "r²SCAN relaxation of the stack in our DFT code, 10 runs (212 atoms): 115 to 446 s each on 16 vCPUs (AMD EPYC, Intel Xeon)."]}